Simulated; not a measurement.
{"formula": "KBaTiF6", "space_group": "C2/c", "property": "effective masses", "method": {"name": "r²SCAN+U without spin–orbit coupling or phonons, as the bare bands' conductivity masses, averaged over each edge's carriers at 300 K", "program": "The DFT code and BoltzTraP2 26.3.1"}, "notes": ["A carrier's mass is the harmonic mean over directions.", "The distance to the next band is the least at one k-point, among the states within 0.1 eV of the edge.", "A density-of-states mass is that of one band with both spins which would hold as many carriers.", "The moments are held in their order, which a real crystal may have lost at 300 K. Another order, even of nearly the same energy, can halve or double a heavy mass.", "Values are capped at 50 mₑ. A heavier mass is only rough, and the interpolation's noise can make it far too light.", "These masses can depend strongly on the U, and with the same U two codes differed by a quarter in one of our tests. Real carriers in such a crystal may hop as small polarons, which are left out.", "The remaining notes are on the crystal's structure and ground state.", "In our tests on five chlorides and bromides, the gap in r²SCAN with a U was up to 1.5 eV too narrow. We have tested no fluoride, whose gap may be several eV too narrow.", "r²SCAN+U can choose the wrong magnetic order, or give one to a crystal that really has none.", "A U can give moments to a compound with one d electron that really has none, as it does the metal SrVO₃, and VO₂, whose ions really pair.", "With a U, an order of the d orbitals can distort a crystal far more than it really does."], "caution": "Some of these results are doubtful; see the notes after them.", "values": {"electron_mass_mₑ": "over 50", "electron_masses_by_direction_mₑ": {"at 7° from [10−1]": 46, "at 21° from [101]": "over 50", "along b": "over 50"}, "electron_density_of_states_mass_mₑ": 19, "effective_density_of_conduction_states_at_300_K_per_cm3": 2.1e+21, "conduction_bottom_at": "Γ", "distance_to_the_next_conduction_band_of_its_spin_eV": 0.0, "distance_to_the_conduction_bottom_of_the_other_spin_eV": 0.6, "hole_mass_mₑ": "over 50", "hole_masses_by_direction_mₑ": {"at 6° from [101]": "over 50", "along b": "over 50", "at 23° from [10−1]": "over 50"}, "hole_density_of_states_mass_mₑ": 16, "effective_density_of_valence_states_at_300_K_per_cm3": 1.6e+21, "valence_top_at": "Γ", "distance_to_the_next_valence_band_of_its_spin_eV": 0.0, "distance_to_the_valence_top_of_the_other_spin_eV": "over 3"}, "structure": {"cell": {"a": 6.144, "b": 10.474, "c": 10.258, "beta": 90.09}, "sites": [["K", "4e", 0, 0.3331, 0.25], ["Ba", "4a", 0, 0, 0], ["Ti", "4e", 0, 0.6658, 0.25], ["F", "8f", 0.1245, 0.1974, 0.6392], ["F", "8f", 0.1452, 0.4606, 0.6379], ["F", "8f", 0.2291, 0.1587, 0.1396]], "relaxed_in": "r²SCAN+U (U = 1.4 eV on Ti)", "starting_structure": "a calculated one from the Alexandria database"}, "ground_state": {"method": "r²SCAN+U", "program": "dft", "energy_above_hull_meV_per_atom": 63, "magnetic_order": "ferromagnetic", "kind_of_order_is_decided_in_this_method": false}, "notes_on_the_results": {"notes": ["Electrons, whose edge lies at Γ: 46.1 mₑ at 7° from [10−1], 61 at 21° from [101] and 240 along b, with a harmonic mean of 71. Their density-of-states mass, that of one band with both spins which would hold as many carriers as all their valleys do, is 19.2 mₑ. At the edge's own wavevector, the next band of its spin lies 0.01 eV higher. Among the states within 0.1 eV of the edge, that vertical distance falls to zero. The other spin's edge lies about 0.60 eV higher.", "Holes, whose edge lies at Γ: 55 mₑ at 6° from [101], 210 along b and 300 at 23° from [10−1], with a harmonic mean of 110. Their density-of-states mass, that of one band with both spins which would hold as many carriers as all their valleys do, is 16.2 mₑ. At the edge's own wavevector, the next band of its spin lies 0.07 eV lower. Among the states within 0.1 eV of the edge, that vertical distance falls to zero. The other spin's edge lies about 4.54 eV lower.", "The interpolation failed our checks on a uniform k-mesh of 180 points, so these masses are from one of 432, with any finer points near the band edges.", "A check of the slopes at some points suggests that the interpolation makes the electrons about 8% too heavy.", "A check of the slopes at some points suggests that the interpolation makes the holes about 11% too heavy.", "The remaining notes are on the crystal's structure and ground state.", "The crystal's relaxation began in space group P-31c with 18 atoms in the primitive cell, and didn't keep that symmetry.", "The magnetic order is undecided, since the lowest states are too close to rank with confidence.", "The gap depends on the order: in r²SCAN+U and on the same k-points, another state, with opposed spins and no net moment, has a gap that is 0.06 eV wider."], "on_the_method": {"known_error": "We have no test on magnets or on bands as narrow as its electrons' and holes', whose masses depend strongly on the functional and the U, and whose real carriers often hop as small polarons."}}, "run_times": {"this_property": ["r²SCAN+U single point with band energies, 9 runs (18 atoms, 120 k-points, spin-polarised): from 26 s (bands at 37 k-points) to 2.5 min (bands at 320 k-points) on 16 vCPUs (Intel Xeon), summing to 13 min.", "BoltzTraP2, band interpolation and Boltzmann transport, 2 runs (18 atoms, 6 bands): 4 s (64 irreducible k-points) and 6 s (365 irreducible k-points) on 4 vCPUs.", "Together these used 3.4 vCPU-hours."]}}